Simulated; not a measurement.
{"formula": "Ba2Au4AlGe3", "space_group": "P-4m2", "property": "Mössbauer parameters", "of": {"nucleus": "197Au"}, "method": {"name": "r²SCAN", "program": "dft", "known_error": "Those of linear gold(I) were 11 to 38% too small, and those of square-planar gold(III) up to 1.9 mm/s off, most of all where the measured one is near zero."}, "notes": ["Spin–orbit coupling is left out, which can move the gradients at and beside Au. In our tests it moved some heavy elements' by next to nothing, and Bi's in Bi₂Se₃ by over half.", "The line was fitted to shifts from −1.47 to +2.45 mm/s, so one outside that range may be further off."], "caution": "Some of these results are doubtful; see the notes after them.", "values": {"sites": {"Au1": {"isomer_shift_mm_per_s": null, "quadrupole_splitting_mm_per_s": -0.14, "Vzz_1e21_V_per_m2": -1.33, "asymmetry": 0, "Vzz_axis": "along c"}, "Au2": {"isomer_shift_mm_per_s": null, "quadrupole_splitting_mm_per_s": -0.13, "Vzz_1e21_V_per_m2": -1.25, "asymmetry": 0, "Vzz_axis": "along c"}, "Au3": {"isomer_shift_mm_per_s": null, "quadrupole_splitting_mm_per_s": -0.25, "Vzz_1e21_V_per_m2": -2.35, "asymmetry": 0.01, "Vzz_axis": "at right angles to c"}}}, "structure": {"cell": {"a": 4.578, "c": 10.799}, "sites": [["Ba", "2g", 0, 0.5, 0.2455], ["Au", "1a", 0, 0, 0], ["Au", "1b", 0.5, 0.5, 0], ["Au", "2g", 0, 0.5, 0.6221], ["Al", "1c", 0.5, 0.5, 0.5], ["Ge", "1d", 0, 0, 0.5], ["Ge", "2g", 0, 0.5, 0.8712]], "relaxed_in": "r²SCAN", "starting_structure": "a calculated one from the Alexandria database"}, "ground_state": {"method": "r²SCAN", "program": "dft", "energy_above_hull_meV_per_atom": 44, "magnetic_order": "none"}, "notes_on_the_results": {"notes": ["The parameters are for atoms at rest. Velocities are for the γ ray of 77.3 keV. The splitting has the sign of eQVzz, for the ground level's tabulated quadrupole moment Q of +547 mb (Stone, IAEA, INDC(NDS)-0833, 2021). A site's number counts its element's sites in the structure's order.", "At Au1 the isomer shift comes out as +2.58 mm/s.", "At Au2 the isomer shift comes out as +2.55 mm/s.", "At Au2, a coarser mesh of k-points changes the quadrupole splitting by 0.01 mm/s.", "At Au3 the isomer shift comes out as +4.40 mm/s.", "At Au3, a coarser mesh of k-points changes the quadrupole splitting by 0.02 mm/s.", "By Löwdin's projections in the DFT code, Au1's d orbitals hold 9.61 electrons, and dxy + dx²−y² − (dxz + dyz)/2 − dz² is +0.02, with z along the axis of Vzz; Au2's d orbitals hold 9.61 electrons, and dxy + dx²−y² − (dxz + dyz)/2 − dz² is +0.01, with z along the axis of Vzz; Au3's d orbitals hold 9.55 electrons, and dxy + dx²−y² − (dxz + dyz)/2 − dz² is +0.01, with z along the axis of Vzz. These counts move charge from anions to cations, so they compare only between sites with like neighbours, and to about 0.03 electron. A positive imbalance makes Vzz more positive, but uneven p orbitals, which aren't counted, often outweigh it.", "The isomer shift is against a source in Pt, from the density at the nucleus by a straight line that is fitted to the measured shifts of 12 sites. It misses those by nearly a fifth of their range, so the shift isn't given as a value."]}, "run_times": {"this_property": ["r²SCAN single point with electric field gradients (10 atoms, 1,690 k-points): 2.2 min on 4 vCPUs (Intel Xeon).", "r²SCAN single point with electric field gradients on a coarser k-mesh as a check (10 atoms, 784 k-points): 96 s on 4 vCPUs (Intel Xeon).", "r²SCAN single point (10 atoms, 384 k-points): 45 s on 4 vCPUs (AMD EPYC).", "Together these used 18 vCPU-minutes."]}}